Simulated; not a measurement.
{"formula": "C12H9Cl4NO2", "space_group": "P-1", "property": "relaxed structure and formation energy", "method": {"name": "r²SCAN+rVV10", "program": "dft", "known_error": "On molecular and organic crystals with hydrogen in our tests, none with a Hubbard U, it put 14 formation energies 0.1 eV per atom below their measured enthalpies, and made volumes 5% too small, on average. Its competing phases and elements may have used any of our builds. Put on one zero, their energies agreed within 0.13 meV per atom in nine of ten, but about one magnetic run in fifty ended in another state."}, "notes": ["The hull is built from a list of measured and predicted phases of these elements, in the same method. Most of those were relaxed by a learned potential and then loosely by DFT, which in a few left the potential's cell as it was.", "The formation energy leaves out zero-point energy, which matters with so much hydrogen.", "The cohesive energy is relative to free atoms, and not to free molecules.", "An organic compound can lie far above the hull and still keep, since its bonds change only over high barriers.", "The groups are judged by their atoms' distances, and leave out bonds to metals.", "A label such as C1 counts that element's sites, in the structure's order.", "The formation energy is relative to graphite, H₂ molecules, O₂ molecules, N₂ molecules and Cl₂ molecules.", "Our list of phases has no other structure of this formula, so none was compared.", "In a crystal of molecules, the gap in r²SCAN+rVV10 was typically 35 to 45% narrower than by G₀W₀ in our tests."], "values": {"formation_energy_eV_per_atom": -0.238, "energy_above_hull_meV_per_atom": 252, "cohesive_energy_eV_per_atom": 4.85, "band_gap_eV": 2.74, "gap_is_direct": false, "least_direct_gap_eV": 2.81, "density_g_per_cm3": 1.78, "volume_Å3_per_atom": 11.35, "magnetic_order": "none", "covalent_groups_of_non_metals_per_formula_unit": {"C12H9Cl4NO2": 1}, "dimensions_of_bonding": 0, "is_polar": false, "nearest_neighbours_Å": {"C–H": 1.09, "C–O": 1.21, "C–C": 1.38, "C–N": 1.39, "C–Cl": 1.71}, "neighbours": {"C1": "3 H at 1.09 Å and 1 C at 1.52 Å", "C2, C7, C11 and C12": "2 C at 1.38 to 1.41 Å (118 to 121° apart) and 1 Cl at 1.71 Å", "C3 and C9": "1 O at 1.21 Å, 1 N at 1.39 Å and 1 C at 1.49 Å", "C4 and C6": "3 C at 1.38 to 1.49 Å", "C5 and C8": "2 H at 1.09 to 1.10 Å (106 to 107° apart) and 2 C at 1.52 to 1.53 Å (C–C–C 112 to 113°)", "C10": "2 H at 1.09 Å (109° apart), 1 N at 1.45 Å and 1 C at 1.53 Å (N–C–C 112°)", "H1, H2, H3, H4, H5, H6, H7, H8 and H9": "1 C at 1.09 to 1.10 Å", "O1 and O2": "1 C at 1.21 Å", "N": "3 C (2 at 1.39 and 1 at 1.45 Å)", "Cl1, Cl2, Cl3 and Cl4": "1 C at 1.71 Å"}, "lowest_mixture_of_other_formulas": [{"formula": "C", "share_of_atoms": 0.411}, {"formula": "NH4(HCl)3Cl", "space_group": "R3c", "share_of_atoms": 0.286, "formation_energy_eV_per_atom": -0.674, "structure_is_by_analogy": true}, {"formula": "(H3O)Cl", "space_group": "R3m", "share_of_atoms": 0.179, "formation_energy_eV_per_atom": -0.969, "structure_is_from": "the Materials Project"}, {"formula": "NH4Cl", "space_group": "P-43m", "share_of_atoms": 0.071, "formation_energy_eV_per_atom": -0.706, "structure_is_from": "the Materials Project"}, {"formula": "CO2", "space_group": "Pa-3", "share_of_atoms": 0.054, "formation_energy_eV_per_atom": -1.384, "structure_is_from": "the Materials Project"}], "energy_above_that_mixture_meV_per_atom": 252}, "structure": {"cell": {"a": 5.156, "b": 11.039, "c": 12.09, "alpha": 103.53, "beta": 99.73, "gamma": 102.51}, "sites": [["C", "2i", 0.0262, 0.1832, 0.45], ["C", "2i", 0.0333, 0.5995, 0.8739], ["C", "2i", 0.0435, 0.1316, 0.9035], ["C", "2i", 0.0562, 0.6967, 0.9733], ["C", "2i", 0.0501, 0.8393, 0.3535], ["C", "2i", 0.105, 0.2171, 0.0251], ["C", "2i", 0.1623, 0.4113, 0.2268], ["C", "2i", 0.1766, 0.8688, 0.4833], ["C", "2i", 0.2336, 0.7291, 0.0927], ["C", "2i", 0.2618, 0.8814, 0.2861], ["C", "2i", 0.2894, 0.2223, 0.1243], ["C", "2i", 0.3184, 0.3218, 0.2262], ["H", "2i", 0.0451, 0.2645, 0.6833], ["H", "2i", 0.0637, 0.8434, 0.6438], ["H", "2i", 0.1002, 0.2887, 0.482], ["H", "2i", 0.1117, 0.1122, 0.6595], ["H", "2i", 0.2047, 0.1452, 0.4616], ["H", "2i", 0.261, 0.9733, 0.5212], ["H", "2i", 0.3305, 0.9867, 0.307], ["H", "2i", 0.3504, 0.8268, 0.4938], ["H", "2i", 0.439, 0.8447, 0.3066], ["O", "2i", 0.1422, 0.0457, 0.8635], ["O", "2i", 0.41, 0.6813, 0.1278], ["N", "2i", 0.157, 0.8296, 0.1606], ["Cl", "2i", 0.2178, 0.5364, 0.3495], ["Cl", "2i", 0.2338, 0.4945, 0.8734], ["Cl", "2i", 0.44, 0.6617, 0.6518], ["Cl", "2i", 0.4853, 0.1156, 0.1236]], "relaxed_in": "r²SCAN+rVV10", "before_relaxation": {"source": "a measured one from the Crystallography Open Database", "space_group": "P-1", "cell": {"a": 5.2, "b": 11.271, "c": 12.083, "alpha": 103.64, "beta": 98.85, "gamma": 101.5}, "sites": [["C", "2i", 0.0178, 0.1832, 0.4501], ["C", "2i", 0.0344, 0.6004, 0.8728], ["C", "2i", 0.0431, 0.1321, 0.9058], ["C", "2i", 0.0549, 0.6964, 0.9716], ["C", "2i", 0.0574, 0.8361, 0.3519], ["C", "2i", 0.1053, 0.218, 0.0266], ["C", "2i", 0.1566, 0.4088, 0.227], ["C", "2i", 0.18, 0.8679, 0.4815], ["C", "2i", 0.2304, 0.7288, 0.0901], ["C", "2i", 0.2596, 0.8816, 0.2823], ["C", "2i", 0.2884, 0.2232, 0.1247], ["C", "2i", 0.3141, 0.3209, 0.2259], ["H", "2i", 0.0194, 0.2658, 0.6819], ["H", "2i", 0.0661, 0.8416, 0.6419], ["H", "2i", 0.0847, 0.2843, 0.4809], ["H", "2i", 0.112, 0.1214, 0.6612], ["H", "2i", 0.1966, 0.1492, 0.4623], ["H", "2i", 0.2507, 0.9699, 0.5167], ["H", "2i", 0.3128, 0.9841, 0.3019], ["H", "2i", 0.3558, 0.8292, 0.4916], ["H", "2i", 0.4446, 0.8521, 0.3032], ["O", "2i", 0.141, 0.0468, 0.8665], ["O", "2i", 0.4039, 0.6807, 0.1244], ["N", "2i", 0.1561, 0.8295, 0.1573], ["Cl", "2i", 0.203, 0.5294, 0.3501], ["Cl", "2i", 0.2327, 0.4958, 0.872], ["Cl", "2i", 0.4496, 0.6638, 0.6531], ["Cl", "2i", 0.4842, 0.1176, 0.1234]]}}, "measured": ["Measured at 100 K: a = 5.200 Å, b = 11.271 Å, c = 12.083 Å, α = 103.64°, β = 98.85° and γ = 101.50° (Owczarzak et al., CrystEngComm, 2019; COD 7233412). The relaxed volume is 3.6% smaller. In the measured cell, the relaxed fractional coordinates put every atom within 0.14 Å of its measured place."], "notes_on_the_results": {"notes": ["DFT reaches this structure both by itself and after a learned potential has taken the relaxation's first steps. No distortion of lower symmetry was looked for, except any that an order of spins or orbitals brings, so the crystal may be unstable against one.", "The strongest bonds, judged by their lengths, form separate C₁₂H₉O₂NCl₄ groups, and the shortest contact between those is H–H at 2.20 Å. Between atoms other than H it is O–Cl at 2.90 Å.", "No moments survive from a start with parallel spins.", "The band gap is indirect, from Γ to the zone-boundary point k = (−0.5, 0.5, 0.5). The least direct gap lies at Γ. Here k is in the reciprocal axes of the conventional cell."]}, "run_times": {"relaxation_and_ground_state": ["The learned potential PET-MAD, first guess at the structure, which DFT may not use (56 atoms): 26 s on 4 vCPUs (Intel Xeon).", "r²SCAN+rVV10 single point, 2 runs (56 atoms, 16 k-points, spin-polarised): 15 to 18 s each on 16 vCPUs (AMD EPYC).", "r²SCAN+rVV10 relaxation, 4 runs (56 atoms): from 13 s (16 k-points, 2 steps) to 39 s (84 k-points, 2 steps) on 16 vCPUs (AMD EPYC), summing to 1.7 min.", "r²SCAN+rVV10 single point with band energies, 2 runs (56 atoms, 16 k-points): 13 s (bands at 14 k-points) and 30 s (bands at 81 k-points) on 16 vCPUs (AMD EPYC).", "Together these used 49 vCPU-minutes."]}}